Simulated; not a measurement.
{"formula": "CsYScI6", "space_group": "C2", "property": "altermagnetism and spin splitting", "method": {"name": "r²SCAN+rVV10", "program": "dft", "known_error": "Its classing of a given order agreed with a second analysis for all 137 antiferromagnets in our tests, so it is as sure as the calculated order and structure."}, "notes": ["In the calculated order, spins are opposed in all of the Sc–Sc pairs at 7.38 Å and in none at 7.50 Å. The real crystal's pattern can be another.", "The values leave out spin–orbit coupling.", "The remaining notes are on the crystal's structure and ground state.", "Without a U, the gap in r²SCAN+rVV10 of a compound with moments on an open d shell can be several times too narrow.", "r²SCAN+rVV10 can choose the wrong magnetic order, or give one to a crystal that really has none."], "structure": {"cell": {"a": 7.501, "b": 12.723, "c": 9.012, "beta": 93.28}, "sites": [["Cs", "2a", 0, 0, 0], ["Y", "2b", 0, 0.6496, 0.5], ["Sc", "2b", 0, 0.35, 0.5], ["I", "4c", 0.13, 0.4955, 0.2793], ["I", "4c", 0.1544, 0.1775, 0.3143], ["I", "4c", 0.1645, 0.8282, 0.3182]], "relaxed_in": "r²SCAN+rVV10", "starting_structure": "a calculated one from the Alexandria database"}, "values": {"is_altermagnet": false, "largest_spin_moment_within_a_sphere_μB": 0.53}, "ground_state": {"method": "r²SCAN+rVV10", "program": "dft", "energy_above_hull_meV_per_atom": 61, "magnetic_order": "antiferromagnetic"}, "notes_on_the_results": {"notes": ["It isn't an altermagnet, since a translation takes one spin's atoms to the other's, which makes the two spins' bands the same at every k-point. None of the orders that were searched is one."]}}